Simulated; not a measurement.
{"formula": "Ti3Tc2Ag", "space_group": "P4/mmm", "property": "optical response and colour of a metal", "method": {"name": "r²SCAN", "program": "dft", "known_error": "In our tests on 21 metals, its reflectance near 633 nm missed the measured one by 4 percentage points in the median, but by 19 to 28 in copper, TiN and AuAl₂, and in an earlier test by 38 in VN."}, "notes": ["The spectrum is that of independent particles, without local fields or spin–orbit coupling. The free electrons' damping isn't calculated, but taken as 0.1 eV. The transitions between bands are smeared by 0.1 eV, and their lifetimes, which would smooth peaks and dips, are left out.", "A reflectance is a flat surface's at normal incidence, and the colour is that of its mirror reflection in daylight. They and ε are means over polarisations. The film is free-standing and has that mean ε, and the sunlight is AM1.5G. The sphere is far smaller than the wavelength, and a value for a range is a mean over photon energy. The dip is the lowest clear local minimum from 390 to 750 nm, and its place is only rough.", "The lowest plasmon is taken as the first energy at which ε₁ rises through zero with an ε₂ under 2, or under 5 if that zero is sharp. The strongest peak of energy loss can lie far higher. Over 8 eV ε₁ often grazes zero, so the plasmon can be many eV wide, and another zero could have counted. Its energy hasn't been tested against measurement."], "values": {"unscreened_plasma_energy_of_free_electrons_eV": 4.07, "least_unscreened_plasma_energy_over_polarisations_eV": 3.91, "polarisation_of_plasmon_and_onset": "along c", "lowest_plasmon_eV": 11.68, "interband_onset_eV": null, "reflectance_percent": {"450 nm": 59, "550 nm": 57, "633 nm": 53, "650 nm": 53}, "permittivity_at_633_nm": {"ε1": 11, "ε2": 25}, "dip_in_reflectance": {"wavelength_nm": 620, "reflectance_percent": 52}, "interband_ε2": {"0.5 eV": 47, "0.75 eV": 33, "1 eV": 26, "1.25 eV": 28, "1.5 eV": 26, "2 eV": 25, "3 eV": 25, "5 eV": 9.7}, "colour_CIELAB": {"L*": 80, "a*": -3, "b*": -2, "C*": 4}, "sunlight_absorbed_by_an_opaque_piece_percent": 43, "daylight_through_a_10_nm_film_percent": 14, "width_of_hyperbolic_range_eV": 0.0, "absorption_of_a_small_sphere_in_water_um2_per_um3": {"400 to 700 nm": 8.3, "700 to 1350 nm": 4.0}, "mean_interband_ε2_from_800_to_2500_nm": 31}, "structure": {"cell": {"a": 3.134, "c": 9.558}, "sites": [["Ti", "1a", 0, 0, 0], ["Ti", "2g", 0, 0, 0.3082], ["Tc", "2h", 0.5, 0.5, 0.1647], ["Ag", "1d", 0.5, 0.5, 0.5]], "relaxed_in": "r²SCAN", "starting_structure": "a calculated one from the Open Quantum Materials Database"}, "ground_state": {"method": "r²SCAN", "program": "dft", "energy_above_hull_meV_per_atom": 0, "magnetic_order": "none"}, "notes_on_the_results": {"notes": ["The free electrons' plasma energy is 4.07 eV (3.9 across c and 4.4 along c). The plasmon is given for light polarised along c, where the crystal conducts best. That polarisation's ε₁ first rises through zero at 1.33 eV, but with an ε₂ of 20 that is too damped to count as a plasmon. The lowest zero that is sharp, or has little loss, is the plasmon at 11.68 eV.", "Up to 8 eV, the mean ε₂ of the transitions between bands has a local peak of 33 at 2.4 eV. For light polarised along c, the ε₂ of the transitions between bands is already over 1 at 0.3 eV, the lowest energy that is looked at, so no onset is given. A clear window, in which it stays under 1 just above the plasmon, is looked for only where the plasmon lies under 5 eV.", "The absorption of a small sphere of it in water has no strong, clear peak between 0.5 and 5 eV, but rises to 46 μm² per μm³ by 5 eV. The sphere's plasmon needs ε₁ near −3.5 and a small ε₂.", "From 0.71 eV to 1.33 eV, ε₁ is negative for one polarisation and positive for another, and that is the widest of several such stretches. But to count as hyperbolic it has to be larger in size than ε₂ in both, and no such range is 0.05 eV wide. Within that stretch it comes nearest at 0.92 eV, where ε is 16 + 25i across c and −22 + 38i along c."]}, "run_times": {"this_property": ["r²SCAN single point with independent-particle optics (6 atoms, 588 k-points, 147-point k-mesh for the optics, 98 bands, k·p interpolation between the k-points): 85 s on 4 vCPUs (Intel Xeon)."]}}